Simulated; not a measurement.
{"series": "Core levels after adsorption of SiH4 on the close-packed faces of bare metals", "what_changes": "the metal", "about": "These values are gathered from the members' own records, and the series may have further members that aren't given here. A pair of members is compared in the methods that have both. The methods disagree on it if two put it in opposite orders, each by more than any stated margin, and it's otherwise too close to tell if one is within that margin. Signs are counted likewise. A percentage is null where the mean size is within the margin. Agreement between methods doesn't show that they're right.", "quantities": [{"quantity": "Si 2p3/2 binding energy from the Fermi level, in eV", "methods_and_checks": ["Plane-wave PAW DFT in VASP 6.6.1, as the difference of total energies with and without a core hole, corrected on a surface for the hole's periodic images. Each functional takes the same structure, which r²SCAN+rVV10 in our DFT code relaxed, mostly from a learned potential's proposal. Each element's binding energies are tied to one measured line, so the functionals' agreement on their size shows little, and it's their changes between members that test them. The runs have a frozen core, and on our test molecules r²SCAN's 2p shifts of Al, Si, P and S were on average 6 to 7% larger than all-electron PySCF's, by up to 0.6 eV, and some metals' were off by as large a share or more. A small shift whose initial- and final-state parts nearly cancel can be off by a larger one. A member with unlike atoms of an element gives the sort that its note names. Unless the quantity names an element, that atom can be of another element from one member to the next, as the one that binds comes first. Outside metals each face has its own zero, its vacuum level, so a change of binding energy between faces includes that of their potentials, and spectra wouldn't show it as it stands. Members can differ in their site and coverage, and their own records have the known errors."], "members": [{"member": "bare Cu(111)", "note": "2p3/2 of Si in SiH4, bonded to 4 H, and to 2 Cu of the surface; its sort is unchecked against measurements", "r²SCAN": 100.1, "RPBE": 100.13, "PBEsol": 100.12}, {"member": "bare Mo(110)", "note": "2p3/2 of Si in SiH4, bonded to 4 H, and to 3 Mo of the surface; its own record has a doubt; its sort is unchecked against measurements", "r²SCAN": 100.09, "RPBE": 100.13, "PBEsol": 100.14}, {"member": "bare W(110)", "note": "2p3/2 of Si in SiH4, bonded to 4 H, and to 3 W of the surface; its own record has a doubt; its sort is unchecked against measurements", "r²SCAN": 100.18, "RPBE": 100.21, "PBEsol": 100.22}], "agreement": {"margin": 0.1, "all methods": {"on_each_member's_sign": {"agree": 3, "disagree": 0}, "on_each_pair's_order": {"agree": 0, "disagree": 0, "too_close_to_tell": 3}}, "RPBE against r²SCAN": {"on_each_member's_sign": {"agree": 3, "disagree": 0}, "on_each_pair's_order": {"agree": 0, "disagree": 0, "too_close_to_tell": 3}, "mean_difference": 0.0333, "mean_absolute_difference_as_percent_of_the_mean_size": 0.0, "mean_absolute_difference_in_changes_between_members_as_percent_of_their_mean_size": null}, "PBEsol against r²SCAN": {"on_each_member's_sign": {"agree": 3, "disagree": 0}, "on_each_pair's_order": {"agree": 0, "disagree": 0, "too_close_to_tell": 3}, "mean_difference": 0.0367, "mean_absolute_difference_as_percent_of_the_mean_size": 0.0, "mean_absolute_difference_in_changes_between_members_as_percent_of_their_mean_size": null}}}, {"quantity": "shift from free SiH4's Si bonded to 4 H, in eV", "methods_and_checks": ["Plane-wave PAW DFT in VASP 6.6.1, as the difference of total energies with and without a core hole, corrected on a surface for the hole's periodic images. Each functional takes the same structure, which r²SCAN+rVV10 in our DFT code relaxed, mostly from a learned potential's proposal. Each element's binding energies are tied to one measured line, so the functionals' agreement on their size shows little, and it's their changes between members that test them. The runs have a frozen core, and on our test molecules r²SCAN's 2p shifts of Al, Si, P and S were on average 6 to 7% larger than all-electron PySCF's, by up to 0.6 eV, and some metals' were off by as large a share or more. A small shift whose initial- and final-state parts nearly cancel can be off by a larger one. A member with unlike atoms of an element gives the sort that its note names. Unless the quantity names an element, that atom can be of another element from one member to the next, as the one that binds comes first. Outside metals each face has its own zero, its vacuum level, so a change of binding energy between faces includes that of their potentials, and spectra wouldn't show it as it stands. Members can differ in their site and coverage, and their own records have the known errors."], "members": [{"member": "bare Cu(111)", "note": "2p3/2 of Si in SiH4, bonded to 4 H, and to 2 Cu of the surface; counted from free SiH4's Si bonded to 4 H; its sort is unchecked against measurements", "r²SCAN": -2.14, "RPBE": -2.36, "PBEsol": -2.06}, {"member": "bare Mo(110)", "note": "2p3/2 of Si in SiH4, bonded to 4 H, and to 3 Mo of the surface; counted from free SiH4's Si bonded to 4 H; its own record has a doubt; its sort is unchecked against measurements", "r²SCAN": -2.38, "RPBE": -2.53, "PBEsol": -2.22}, {"member": "bare W(110)", "note": "2p3/2 of Si in SiH4, bonded to 4 H, and to 3 W of the surface; counted from free SiH4's Si bonded to 4 H; its own record has a doubt; its sort is unchecked against measurements", "r²SCAN": -2.0, "RPBE": -2.21, "PBEsol": -1.96}], "agreement": {"margin": 0.1, "all methods": {"on_each_member's_sign": {"agree": 3, "disagree": 0}, "on_each_pair's_order": {"agree": 2, "disagree": 0, "too_close_to_tell": 1}}, "RPBE against r²SCAN": {"on_each_member's_sign": {"agree": 3, "disagree": 0}, "on_each_pair's_order": {"agree": 3, "disagree": 0}, "mean_difference": -0.193, "mean_absolute_difference_as_percent_of_the_mean_size": 8.9, "mean_absolute_difference_in_changes_between_members_as_percent_of_their_mean_size": 18.4}, "PBEsol against r²SCAN": {"on_each_member's_sign": {"agree": 3, "disagree": 0}, "on_each_pair's_order": {"agree": 2, "disagree": 0, "too_close_to_tell": 1}, "mean_difference": 0.0933, "mean_absolute_difference_as_percent_of_the_mean_size": 4.3, "mean_absolute_difference_in_changes_between_members_as_percent_of_their_mean_size": 31.6}}}, {"quantity": "shift from the substrate's own line, of a surface atom that the species has changed, in eV", "methods_and_checks": ["Plane-wave PAW DFT in VASP 6.6.1, as the difference of total energies with and without a core hole, corrected on a surface for the hole's periodic images. Each functional takes the same structure, which r²SCAN+rVV10 in our DFT code relaxed, mostly from a learned potential's proposal. Each element's binding energies are tied to one measured line, so the functionals' agreement on their size shows little, and it's their changes between members that test them. The runs have a frozen core, and on our test molecules r²SCAN's 2p shifts of Al, Si, P and S were on average 6 to 7% larger than all-electron PySCF's, by up to 0.6 eV, and some metals' were off by as large a share or more. A small shift whose initial- and final-state parts nearly cancel can be off by a larger one. A member with unlike atoms of an element gives the sort that its note names. Unless the quantity names an element, that atom can be of another element from one member to the next, as the one that binds comes first. Outside metals each face has its own zero, its vacuum level, so a change of binding energy between faces includes that of their potentials, and spectra wouldn't show it as it stands. Members can differ in their site and coverage, and their own records have the known errors."], "members": [{"member": "bare Cu(111)", "note": "2p3/2 of surface Cu bonded to H and 9 Cu, and to Si of the species; its sort is unchecked against measurements", "r²SCAN": 0.53, "RPBE": 0.52, "PBEsol": 0.54}, {"member": "bare Mo(110)", "note": "3d5/2 of surface Mo bonded to H and 10 Mo, and to Si of the species; its own record has a doubt; its sort is unchecked against measurements", "r²SCAN": -0.23, "RPBE": -0.23, "PBEsol": -0.25}, {"member": "bare W(110)", "note": "4f7/2 of surface W bonded to H and 10 W, and to Si of the species; its own record has a doubt; its sort is unchecked against measurements", "r²SCAN": -0.31, "RPBE": -0.29, "PBEsol": -0.29}], "agreement": {"margin": 0.1, "all methods": {"on_each_member's_sign": {"agree": 3, "disagree": 0}, "on_each_pair's_order": {"agree": 2, "disagree": 0, "too_close_to_tell": 1}}, "RPBE against r²SCAN": {"on_each_member's_sign": {"agree": 3, "disagree": 0}, "on_each_pair's_order": {"agree": 2, "disagree": 0, "too_close_to_tell": 1}, "mean_difference": 0.00333, "mean_absolute_difference_as_percent_of_the_mean_size": 2.8, "mean_absolute_difference_in_changes_between_members_as_percent_of_their_mean_size": 3.6}, "PBEsol against r²SCAN": {"on_each_member's_sign": {"agree": 3, "disagree": 0}, "on_each_pair's_order": {"agree": 2, "disagree": 0, "too_close_to_tell": 1}, "mean_difference": 0.00333, "mean_absolute_difference_as_percent_of_the_mean_size": 4.7, "mean_absolute_difference_in_changes_between_members_as_percent_of_their_mean_size": 4.8}}}]}